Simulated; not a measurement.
{"formula": "RbAcPtO3", "space_group": "C2/m", "property": "orbital make-up of the electronic states", "method": {"name": "r²SCAN, with Löwdin's projections of the states", "program": "our DFT code", "known_error": "In our tests on 61 crystals, our DFT code and VASP agreed within 0.05 eV on a centre and 1 point on a share nine times in ten, but another choice of orbitals often changes a share by 10 to 60% of itself, and typically moves a centre by 0.1 eV, or by 0.3 for an early metal's d and 0.7 for a metal's p."}, "notes": ["Our DFT code projects the states on free atoms' orbitals, made orthogonal by Löwdin's method, and our own script averages over energy, so counts and shares are approximate.", "A shell's centre is the mean energy of the middle 80% of its filled states, over all its element's atoms, and its marks are the means around their 10% and 90% points. Its count includes its share of the bonds, so a formally empty shell has one too.", "What a shell has below the lowest energy that is counted, as in the 2s bands of N, O and F, is left out, so its count can be short.", "Energies are from the valence-band top, and states are counted down to −12 eV, or −17 for Rb 4p. A shell may have gaps between its marks, so its centre is a mean and needn't be a level. Weight in a distant band can pull a mark far out, and the centre too.", "The shares of the highest filled and the lowest empty state are means over any states that are degenerate with them. Those within 0.3 eV can differ, since a flatter band nearby can outweigh that state.", "The rest of the states lies in shells that aren't named, such as most elements' outer s, or in no orbital, as between the atoms. Most metals' empty p shells aren't projected on, so their neighbours' counts and shares take in part of that weight.", "The d shell of Ac is wide enough to take in part of the neighbours' states, so its weight in the filled states can be too high.", "The f shell of Ac is empty in the free atom, so its count is mixed in from other states, and its weight in the filled states depends much on the projection.", "These states are calculated without spin–orbit coupling, which would split Pt 5d and Rb 4p."], "caution": "The crystal's structure or ground state is in some doubt; see the notes after the results.", "structure": {"cell": {"a": 13.886, "b": 4.037, "c": 8.025, "beta": 106.34}, "sites": [["Rb", "4i", 0.1371, 0, 0.0619], ["Pt", "4i", 0.4925, 0, 0.7197], ["Ac", "4i", 0.1508, 0, 0.5856], ["O", "4i", 0.0073, 0, 0.3124], ["O", "4i", 0.3365, 0, 0.6328], ["O", "4i", 0.3529, 0, 0.217]], "relaxed_in": "r²SCAN", "starting_structure": "a calculated one from the Alexandria database"}, "values": {"filled_shells": {"Rb 4p": {"electrons_per_atom": 5.9, "centre_eV": -11.21, "lower_mark_eV": -11.5, "upper_mark_eV": -11.0}, "Pt 5d": {"electrons_per_atom": 8.3, "centre_eV": -2.83, "lower_mark_eV": -5.7, "upper_mark_eV": -0.7}, "Ac 6d": {"electrons_per_atom": 1.2, "centre_eV": -3.79, "lower_mark_eV": -6.1, "upper_mark_eV": -1.4}, "Ac 5f": {"electrons_per_atom": 0.5, "centre_eV": -3.22, "lower_mark_eV": -6.3, "upper_mark_eV": -1.1}, "O 2p": {"electrons_per_atom": 4.8, "centre_eV": -3.46, "lower_mark_eV": -5.9, "upper_mark_eV": -1.1}}, "shares_within_0.3_eV_of_the_valence_band_top_percent": {"Pt 5d": 48, "O 2p": 47, "Ac 6d": 1, "the rest": 4}, "shares_within_0.3_eV_of_the_conduction_band_bottom_percent": {"Pt 5d": 59, "O 2p": 17, "Ac 6d": 2, "Ac 5f": 2, "the rest": 20}, "shares_of_the_highest_filled_state_percent": {"Pt 5d": 48, "O 2p": 47, "Ac 6d": 1, "the rest": 3}, "shares_of_the_lowest_empty_state_percent": {"Pt 5d": 62, "O 2p": 13, "Ac 5f": 2, "Ac 6d": 1, "the rest": 21}}, "ground_state": {"method": "r²SCAN", "program": "our DFT code", "energy_above_hull_meV_per_atom": 26, "magnetic_order": "none"}, "notes_on_the_results": {"notes": ["The highest energy at which Rb 4p holds most of the states is −10.96 eV, and the next band begins 2.95 eV above that.", "The remaining notes are on the crystal's structure and ground state.", "In our tests on compounds of Rh, Ir, Pd, Pt or Au with oxygen or a halogen, so narrow a gap in r²SCAN was typically 45 to 65% narrower than HSE06's, which may itself be too wide."]}, "run_times": {"this_property": ["Our DFT code, r²SCAN single point with density of states (12 atoms, 256 k-points, 1,568-point k-mesh for the density of states): 1.9 min on 16 vCPUs (Intel Xeon)."]}}